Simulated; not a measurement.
{"formula": "MgPd2PtO6", "space_group": "Cmmm", "property": "doping limits", "method": {"name": "r²SCAN supercells of the charged native defects, at one k-point, corrected for their size, and set against HSE06's band edges", "program": "VASP 6.6.1, with our DFT code for the band edges and the permittivity, and pydefect 0.10.1 for the correction", "known_error": "Where two crystals' limits differed by 0.75 eV or more, the one with the lower value had reached the higher measured carrier density in 26 of 26 p-type pairs, mostly against three oxides, and 36 of 47 n-type ones, and in wide gaps the limits can be too hopeful by 0.7 eV or more."}, "notes": ["A limit is the Fermi level at which the first of these native defects costs nothing, and says nothing of whether a dopant dissolves or is shallow."], "caution": "The crystal's structure or ground state is in some doubt; see the notes after the results.", "structure": {"cell": {"a": 7.094, "b": 9.887, "c": 3.153}, "sites": [["Mg", "2a", 0, 0, 0], ["Pd", "4f", 0.25, 0.25, 0.5], ["Pt", "2b", 0.5, 0, 0], ["O", "4j", 0, 0.149, 0.5], ["O", "8p", 0.2101, 0.3737, 0]], "relaxed_in": "r²SCAN", "starting_structure": "a calculated one from the Open Quantum Materials Database"}, "values": {"host_band_gap_eV": 0.49, "p_type_limit_above_valence_band_eV": -0.47, "n_type_limit_below_conduction_band_eV": -0.05, "growth_for_these_limits": "the one that needs the least gas"}, "ground_state": {"method": "r²SCAN", "program": "our DFT code", "energy_above_hull_meV_per_atom": 39, "magnetic_order": "none"}, "notes_on_the_results": {"notes": ["The limits are from vacancies of Mg, Pd, Pt and O; interstitial Mg, Pd, Pt and O; the antisites O on Mg, O on Pd, O on Pt, Mg on O, Pd on O, Pd on Mg, Pd on Pt, Pt on O, Pt on Mg, Mg on Pd and Pt on Pd. Net charges are in brackets, with any spin. With its electrons paired, each is taken at its usual charges, or, if it has none, at growing charges of both signs, up to one that is too great for it, and beyond 4 only as far as its ions' full charges lead. Unpaired electrons are tried where one of those states has a level for them. A listed state needn't be the defect's stable one anywhere in the gap, and at a high charge may include carriers that the host traps beside it. The supercell has 80 atoms, and its images lie 9.5 Å apart. There, at one mean-value k-point, away from Γ, VASP relaxed 125 defect structures with PBEsol, and then, with r²SCAN, each defect's best at each charge that it held. A relaxation stops, often at its first step in the second functional, once it is predicted to gain under 4 meV more in the first or 8 meV in the second, and that gain is counted. One that runs out of steps may have up to 50 meV left. The size correction (after Kumagai and Oba) uses a static permittivity of 18 to 28 by axis, from our DFT code's perturbation theory with r²SCAN. That functional gives this crystal a direct gap of only 0.07 eV, so the permittivity is a rough one, from a coarse k-mesh that avoids the points of high symmetry.", "Aligned by the mean electrostatic potential, HSE06's valence-band top lies 0.32 eV below r²SCAN's, and its conduction-band bottom 0.16 eV above r²SCAN's, whose gap is 0.01 eV with the supercell's settings. Since its bands meet or nearly do, r²SCAN's edges needn't be the same states as HSE06's, so whatever rests on them is rough. Spin–orbit coupling is left out, and may narrow that gap by up to a few tenths of an eV. The chemical potentials are bounded by the crystal's competing phases, calculated in our DFT code with r²SCAN at 0 K, and by O₂ at 1000 K and 1 bar, with free energies from CODATA and the NIST-JANAF tables. Any lower form of its own formula is ignored. These energies put the crystal 39 meV per atom above its competing phases of other formulas, so it is taken as level with them, which narrows the chemical potentials' range or fixes them.", "p-type limit: −0.47 eV, counted from the valence-band top into the gap, and so inside the band. Only with the Fermi level there would Pd on Mg (+, spin 1/2) cost nothing. This is with chemical potentials, counted from the elements at 0 K, of −5.49 eV for Mg, −0.66 eV for Pd, −1.13 eV for Pt and −0.51 eV for O, in equilibrium with solid MgPd₃O₆ (structure by analogy), solid MgPdPt₂O₆ from OQMD, solid PdO from the Materials Project and solid Mg₆PdO₈ (structure by analogy). By these energies the crystal can't form from O₂ at 1000 K and 1 bar (−1.10 eV for O), so the growth that needs the least of that gas is taken, whether or not it is the best. For p-type doping it is usually the worst. The limit depends on how stable solid MgPd₃O₆ and solid Mg₆PdO₈ really are, for which only a predicted structure was used.", "In that growth, with the Fermi level at the valence-band top, the formation energies, in the order in which the donors would pin it, are 0.47 eV for Pd on Mg (+, spin 1/2), 2.24 eV for Pt on Mg (2+), 1.22 eV for Pt on Mg (+, spin 1/2), 3.52 eV for the O vacancy (2+), 3.61 eV for interstitial Mg (2+), 9.96 eV for Pt on O (4+), 5.12 eV for Pd on O (2+), 5.24 eV for interstitial Pd (2+, spin 1), 5.38 eV for O on Mg (2+), 2.70 eV for the O vacancy (+, spin 1/2), 8.28 eV for interstitial Pt (3+, spin 1/2), 5.56 eV for Mg on O (2+), 5.93 eV for Pt on O (2+), 9.25 eV for Pt on O (3+, spin 1/2), 6.61 eV for interstitial Pt (2+), 4.45 eV for O on Mg (+, spin 1/2), 4.92 eV for Pd on O (+, spin 1/2), 5.12 eV for interstitial Pd (+, spin 1/2), 5.33 eV for Mg on O (+, spin 1/2), 5.88 eV for Pt on O (+, spin 1/2) and 6.75 eV for interstitial Pt (+, spin 1/2). Where a defect costs more at a greater charge, by these energies it never takes that charge with the Fermi level in the gap. Pd on Mg (+, spin 1/2) has 8 O at 2.08 to 2.51 Å, where Mg had 8 O at 2.16 to 2.41 Å.", "n-type limit: −0.05 eV, counted from the conduction-band bottom into the gap, and so inside the band. Only with the Fermi level there would Mg on Pd (2−) cost nothing. By HSE06's edges that is too near the edge to tell whether n-type doping is hindered. This is in the same growth. The limit depends on how stable solid MgPd₃O₆ and solid Mg₆PdO₈ really are, for which only a predicted structure was used.", "In that growth, with the Fermi level at the conduction-band bottom, the formation energies, in the order in which the acceptors would pin it, are 0.10 eV for Mg on Pd (2−), 1.34 eV for the Pt vacancy (2−), 1.58 eV for the Mg vacancy (2−), 3.47 eV for the Pd vacancy (4−), 3.51 eV for the Pd vacancy (3−, spin 1/2), 4.97 eV for O on Pd (3−, spin 1/2), 3.42 eV for O on Mg (2−), 3.66 eV for O on Pt (2−), 4.15 eV for interstitial O (2−), 2.13 eV for the Mg vacancy (−, spin 1/2), 2.26 eV for the Pt vacancy (−, spin 1/2), 4.84 eV for O on Pd (2−), 6.56 eV for Pd on O (2−), 3.51 eV for O on Pt (−, spin 1/2), 3.54 eV for O on Mg (−, spin 1/2), 5.14 eV for O on Pd (−, spin 1/2), 5.63 eV for Mg on O (−, spin 1/2) and 6.18 eV for Pd on O (−, spin 1/2). Where a defect costs more at a greater charge, by these energies it never takes that charge with the Fermi level in the gap. Mg on Pd (2−) has 6 O at 2.04 to 2.11 Å, where Pd had 6 O at 2.02 Å.", "Interstitial Pd (4+), interstitial Pd (3+), interstitial Pt (4+), O on Mg (4+), O on Mg (3+), O on Pd (2+), O on Pd (+), O on Pt (2+), O on Pt (+), Mg on O (4+), Mg on O (3+), Pd on O (4+), Pd on O (3+), Pd on Mg (2+), Pd on Pt (2+) and Pd on Pt (+) are left out, since each doesn't hold that charge here, and takes electrons from the valence band or from distant atoms. Interstitial O (−), O on Mg (4−), O on Mg (3−), O on Pd (4−), O on Pt (4−), O on Pt (3−), Mg on O (2−), Pd on O (4−), Pd on O (3−), Pt on O (2−), Pt on O (−), Pt on Pd (2−) and Pt on Pd (−) are left out, since each doesn't hold that charge here, and gives electrons to the conduction band or to distant atoms. Whether a defect holds a charge was tested only in PBEsol or r²SCAN, so a state that is left out might be held with the Fermi level between r²SCAN's band edge and HSE06's. Both limits lie beyond r²SCAN's own band edges, so such a state could pin the Fermi level sooner. A hole or an electron in a wide orbital that is made of a band's own states is taken to move with that band's edge from r²SCAN to HSE06. The formation energies above include that change, which is 0.63 eV for the O vacancy (2+), 0.32 eV for the O vacancy (+, spin 1/2), 0.16 eV for interstitial Pt (+, spin 1/2), 0.63 eV for interstitial Pt (3+, spin 1/2), 0.63 eV for Pt on O (4+), 0.63 eV for Pt on O (3+, spin 1/2), 0.63 eV for Pt on Mg (2+), 0.32 eV for the Pt vacancy (−, spin 1/2), 0.16 eV for O on Pd (3−, spin 1/2), 0.32 eV for O on Pt (2−), 0.16 eV for O on Pt (−, spin 1/2), 0.16 eV for Mg on O (−, spin 1/2) and 0.32 eV for Pd on O (2−).", "The remaining notes are on the crystal's structure and ground state.", "In r²SCAN, a gap as narrow as this crystal's is often half the real one, or less.", "Spin–orbit coupling takes the ground state's density of states at the Fermi level from 0.00 to 0.06 per eV per atom."]}, "run_times": {"this_property": ["Our DFT code, r²SCAN single point, 2 runs (10 atoms): 8 s (105 k-points) and 12 s (360 k-points) on 4 vCPUs (AMD EPYC).", "Our DFT code, HSE06 single point with band energies, 2 runs (10 atoms, 150 k-points, bands at 4 k-points): 76 to 77 s each on 16 vCPUs (AMD EPYC).", "Our DFT code, HSE06 single point (10 atoms, 150 k-points): 38 s on 16 vCPUs (AMD EPYC).", "Our DFT code, r²SCAN single point with band energies (10 atoms, 189 k-points, bands at 4 k-points): 9 s on 4 vCPUs (AMD EPYC).", "Our DFT code, r²SCAN DFPT permittivity and Born charges with their ground state (10 atoms, 105 k-points): 1.7 min on 16 vCPUs (AMD EPYC).", "Our DFT code, r²SCAN DFPT Γ-point phonons with their ground state (10 atoms, 105 k-points): 9.4 min on 16 vCPUs (AMD EPYC).", "pydefect, finite-size charge corrections, 170 runs: 2 to 3 s each on 4 vCPUs, summing to 5.8 min.", "Its runs, timed or not, include those on the perfect crystal, and any on an element, but not those behind its hull of competing phases."]}}